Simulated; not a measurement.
{"material": "amorphous Ta₀.₈Ge₀.₂O₂.₄ on 4H-SiC", "family": "amorphous insulators on GaN and silicon carbide", "design": {"channel": "4H-SiC", "host": "Ta", "guest": "Ge", "share": 0.2, "nitrogen": 0}, "what": "band alignment of amorphous Ta₀.₈Ge₀.₂O₂.₄ on 4H-SiC(0001)", "method": "The line-up is the mean of 10 stacks in r²SCAN, and the insulator's edges are the median of 6 vibrating cells in dielectric-dependent PBE0. All were quenched with the learned potential PET-MAD. The channel's edges are HSE06's, with spin–orbit coupling. The code is our DFT code, but for the channel's lattice and spin–orbit shift and the permittivity, which are VASP's. The interfaces are abrupt, with no interlayer. A stack has a gap if r²SCAN gives it over 0.3 eV at its one k-point. The others are averaged in, and the barriers are unsound if they are the majority. The optical permittivity is from r²SCAN in VASP.", "check_against_measurements": {"summary": "Barriers for holes were compared with 18 photoemission values from three groups, mostly of simple oxides on GaN. A change of insulator within one group's values was 0.63 eV off, against 1.03 eV for predicting no change, but among the metal oxides alone it was hardly better than predicting no change. Barriers for electrons failed the same check (1.6 eV off, no better than no change), and oxynitrides, the interface's own dipole and the other properties are unchecked.", "properties": {"barrier for holes": {"bar": "missed, with an error in a change of 0.63 eV, where 0.5 was allowed and predicting no change gives 1.03", "least_change_taken_as_resolved": "0.65 eV"}}, "failed": {"barrier for electrons": "an error in a change of 1.63 eV, against a bar of 0.50 and 1.60 for predicting no change"}}, "known_limit": "Against 12 measured cases on GaN and SiC, ten of this method's conduction edges were within about 0.8 eV, as often high as low. MgO's was about 3 eV too low, and that of an oxide of Al and Ti 1.5 eV too high. So a change in the barrier for electrons between insulators was no better than predicting none.", "caveats": ["By our own rule, a cell is partly crystallised if its cations' strongest Bragg peak is over half a perfect crystal's. Glassy ones have 0.15 to 0.4 of it, and some lie between.", "The hybrid's gaps of these glasses can miss those of real films by about 2 eV either way. Silica's is 9.9 eV against a measured 8.9 (Afanas'ev and Stesmans, 2000), and MgO's barriers on GaN are 2.3 eV for holes and 0.1 for electrons, against a measured 1.2 and 2.8 (Supardan and colleagues, 2019)."], "percent_of_stacks_with_a_gap": 90.0, "channel_gap_ev": 3.137, "values": {"electron_barrier_ev": 0.431, "hole_barrier_ev": 2.222, "insulator_gap_ev": 5.79, "density_g_cm3": 6.35, "optical_permittivity": 3.701}, "standard_errors_of_sampling": {"electron_barrier_ev": 0.139, "hole_barrier_ev": 0.137, "insulator_gap_ev": 0.127, "density_g_cm3": 0.108, "optical_permittivity": 0.068}, "partly_crystallised_but_counted_with_the_rest": {"stacks": "0 of 10", "cells_of_the_glass": "0 of 6"}, "definitions": "The barrier for holes is the channel's valence edge less the insulator's, and that for electrons is the insulator's conduction edge less the channel's. By our own rule, the glass's valence edge passes over one filled level for every 20 anions, which in oxides usually puts it 0.2 to 0.7 eV under the highest, and with nitrogen can put it further. Its conduction edge passes over up to as many empty levels that are spread over fewer than ten atoms.", "run_times": ["r²SCAN and HSE06 on the channel's crystal in our DFT code (8 atoms): 8 s on 16 vCPUs (Intel Xeon).", "melt, quench and vibrations of the glass with PET-MAD, 6 runs (102 atoms): 1,553 to 2,145 s each on 4 vCPUs (AMD EPYC).", "r²SCAN relaxation of the glass in our DFT code, 6 runs (102 atoms): 282 to 823 s each on 16 vCPUs (Intel Xeon).", "levels of the glass in our DFT code, once with HSE06 and twice with dielectric-dependent PBE0, 6 runs (102 atoms): 458 to 1,643 s each on 16 vCPUs (Intel Xeon).", "melt and quench of the insulator on the channel with PET-MAD, 10 runs (282 atoms): 891 to 1,731 s each on 16 vCPUs (AMD EPYC, Intel Xeon).", "r²SCAN relaxation of the stack in our DFT code, 10 runs (378 atoms): 292 to 641 s each on 16 vCPUs (Intel Xeon)."]}